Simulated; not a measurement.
{"formula": "MnGaF5", "space_group": "Immm", "property": "magnetic ground state among collinear orders", "method": {"name": "r²SCAN+U (U = 1.7 eV on Mn)", "program": "dft", "known_error": "On oxides and halides with a U in our tests, it told rightly whether a magnet has a net moment or is an antiferromagnet in 158 of 184, missed measured ordered moments by 0.3 μB on average, and gave an order to 10 of 11 that really have none. Its competing phases and elements may have used any of our builds. Put on one zero, their energies agreed within 0.13 meV per atom in nine of ten, but about one magnetic run in fifty ended in another state."}, "notes": ["The moments are spins alone, and a site's is that within a sphere whose radius is about 0.4 of its atom's shortest bond.", "In our tests on five chlorides and bromides, the gap in r²SCAN with a U was up to 1.5 eV too narrow. We have tested no fluoride, whose gap may be several eV too narrow."], "caution": "Some of these results are doubtful; see the notes after them.", "values": {"magnetic_order": "antiferromagnetic", "kind_of_order_is_decided_in_this_method": true, "net_moment_μB_per_formula_unit": 0.0, "site_moments_μB": {"Mn": [4.16, -4.16]}, "list_of_orders": [{"order": "the ground state's order (spins opposed in all of the Mn–Mn pairs at 3.74 Å, half at 5.34 Å and all at 6.34 Å)", "energy_meV_per_magnetic_atom": -3.9}, {"order": "spins opposed in all of the Mn–Mn pairs at 3.74 Å, half at 5.34 Å and none at 6.34 Å", "energy_meV_per_magnetic_atom": -3.9}, {"order": "spins opposed in half of the Mn–Mn pairs at 3.74 Å, 3/4 at 5.34 Å and half at 6.34 Å", "energy_meV_per_magnetic_atom": -2.5}, {"order": "spins opposed in half of the Mn–Mn pairs at 3.74 Å, 1/4 at 5.34 Å and none at 6.34 Å", "energy_meV_per_magnetic_atom": -2.0}, {"order": "parallel spins", "energy_meV_per_magnetic_atom": 0}]}, "structure": {"cell": {"a": 3.737, "b": 6.342, "c": 7.746}, "sites": [["Mn", "2a", 0, 0, 0], ["Ga", "2c", 0.5, 0.5, 0], ["F", "2d", 0.5, 0, 0.5], ["F", "4h", 0, 0.2992, 0.5], ["F", "4i", 0, 0, 0.2593]], "relaxed_in": "r²SCAN+U (U = 1.7 eV on Mn)", "starting_structure": "a guess, made by putting other elements into a known structure and scaling its cell"}, "ground_state": {"method": "r²SCAN+U", "program": "dft", "energy_above_hull_meV_per_atom": 22}, "notes_on_the_results": {"notes": ["By their coarse meshes of k-points, the list's energies can be several meV off.", "Another structure of this formula, one from Alexandria in space group C2/c, lies 12 meV per atom below the crystal.", "Spins are opposed in all of the Mn–Mn pairs at 3.74 Å and in half at 5.34 Å. The spins form alternating (110) layers, 3.2 Å apart.", "This is the lowest state found from seven collinear starts. The list's distances and energies, per Mn, are from rougher runs with fewer k-points, on the structure relaxed from parallel spins. With the full k-points, and relaxed only where that promised a gain, this state lies 3.9 meV per Mn below parallel spins. Relaxing this order promised next to no gain, so its structure is the one to which the parallel start relaxed. The list leaves out further states, from −1.1 up."]}}